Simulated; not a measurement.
{"formula": "Cu3SbS4", "space_group": "I-42m", "property": "surface energy and work function", "of": {"face": "(1 1 0)", "terminations": ["half a plane of S, with 2 Cu at 0.09 Å beneath it as cut", "half a plane of S, with CuSbS2 at 1.81 Å beneath it as cut"]}, "method": {"name": "r²SCAN on a slab", "program": "dft", "known_error": "In our r²SCAN tests, work functions were 0.2 eV too low on average and up to 0.7 (37 faces of 16 crystals), and five elements' mean surface energies within 21% of measurement; compounds' are untested."}, "notes": ["The surface stress is rough: in our test on one face of a metal, it went from 0.8 to 1.9 N/m with the mesh and the thickness.", "The cut leaves half of one plane on each side, and a face that ends in a whole plane can have very different values.", "The cut breaks 8.6 Cu–S (2.29 to 2.30 Å) and 3.7 Sb–S (2.44 Å) bonds per nm², for the two new faces together.", "The slab's two sides differ, so its energy and stress are their means, and any pair of numbers is in the order of the terminations.", "The slab is bare and stoichiometric. A learned potential (PET-OMat) chose its cut and starting positions, from which r²SCAN relaxed it, with its middle held. A reconstruction may have been missed, and no other thickness was tried.", "The values leave out spin–orbit coupling.", "The remaining notes are on the crystal's structure and ground state.", "r²SCAN puts Cu's and Ag's filled d levels too high, so such a compound's gap is typically 0.6 to 1.1 eV too narrow, and can close."], "caution": "Some of these results are doubtful; see the notes after them.", "values": {"mean_surface_energy_J_per_m2": 0.41, "work_function_eV": [5.76, 5.34], "mean_tensile_surface_stress_averaged_over_directions_N_per_m": 0.5, "outer_atoms_move_out_from_slab_middle_A": [{"S": -0.12}, {"S": -0.45}]}, "structure": {"cell": {"a": 5.371, "c": 10.741}, "sites": [["Cu", "2a", 0, 0, 0], ["Cu", "4d", 0, 0.5, 0.25], ["Sb", "2b", 0, 0, 0.5], ["S", "8i", 0.238, 0.238, 0.1317]], "relaxed_in": "r²SCAN", "starting_structure": "a measured one from the Crystallography Open Database", "slab": {"atoms": 48, "thickness_A": 11.4, "surface_cell": {"a": 6.58, "b": 12.6, "gamma": 100.0}}}, "ground_state": {"method": "r²SCAN", "program": "dft", "energy_above_hull_meV_per_atom": 15, "magnetic_order": "none"}, "notes_on_the_results": {"notes": ["Relaxing forms new S–S bonds of 2.04 Å.", "It moves S atoms by up to 2.5 Å, so the values are of a face that has rearranged, and may no longer end as it was cut.", "Another cut of this face gives 0.34 J/m², as the mean of its two sides."]}, "run_times": {"this_property": ["The learned potential PET-OMat, first guess at the structure, which DFT may not use (8 atoms): 12 s on 4 vCPUs (AMD EPYC).", "The learned potential PET-OMat, screening and relaxations of candidate slabs, 3 runs (at most 112 atoms): from 50 s (1 face) to 4.8 min (13 faces) on 16 vCPUs, summing to 6.7 min.", "r²SCAN relaxation in a fixed cell, 4 runs (cell with vacuum): from 85 s (24 atoms, 49 k-points, 5 steps) to 12 min (48 atoms, 21 k-points, 4 steps) on 16 vCPUs (AMD EPYC), summing to 25 min.", "r²SCAN single point, 6 runs: from 30 s (8 atoms, 1,540 k-points) to 3.8 min (48 atoms, 45 k-points, cell with vacuum) on 16 vCPUs (AMD EPYC), summing to 9.0 min.", "r²SCAN single point, 2 runs (8 atoms): 2.1 min (1,458 k-points) and 3.3 min (1,573 k-points) on 4 vCPUs (AMD EPYC).", "r²SCAN single point with band energies (24 atoms, 121 k-points, bands at 28 k-points, cell with vacuum): 3.1 min on 16 vCPUs (AMD EPYC).", "Together these used 12 vCPU-hours.", "These runs were for 4 cuts of its faces together."]}}